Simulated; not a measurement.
{"formula": "Ti5NbSn2", "space_group": "P-4m2", "property": "plasma frequency and Fermi velocity", "method": {"name": "r²SCAN", "program": "The DFT code and BoltzTraP2 26.3.1", "known_error": "In our tests on 28 metals, its plasma frequencies missed the measured ones by 13% in the median and were mostly too high, most of all in the magnets Fe and FeSn, at 1.7 and 2.6 times the measured."}, "notes": ["BoltzTraP2 interpolated the bands from 144 irreducible k-points. The sums over the Fermi surface are at 300 K, without spin–orbit coupling. The plasma frequency is Drude's, unscreened. All electrons are taken to have one mean free path λ, which isn't calculated. Correlations that make electrons heavier are left out.", "These are the figures of the magnetic order that is given, and can change much with that order.", "The remaining notes are on the crystal's structure and ground state.", "r²SCAN can give a metal moments that are too large, or that the real one lacks, and can choose the wrong order."], "structure": {"cell": {"a": 5.3, "c": 5.195}, "sites": [["Ti", "1a", 0, 0, 0], ["Ti", "4k", 0.2511, 0.5, 0.2581], ["Nb", "1d", 0, 0, 0.5], ["Sn", "2g", 0, 0.5, 0.754]], "relaxed_in": "r²SCAN", "starting_structure": "a calculated one from the Open Quantum Materials Database"}, "values": {"plasma_frequency_eV": 2.68, "rms_fermi_velocity_1e5_m_per_s": 2.32, "resistivity_times_mean_free_path_1e-16_ohm_m2": 17.5, "lowest_plasma_frequency_eV": 2.66, "highest_plasma_frequency_eV": 2.71, "resistivity_times_mean_free_path_along_best_axis_1e-16_ohm_m2": 17.1, "resistivity_times_mean_free_path_along_worst_axis_1e-16_ohm_m2": 17.7, "spin_polarisation_of_current_percent": 45}, "ground_state": {"method": "r²SCAN", "program": "dft", "energy_above_hull_meV_per_atom": 29, "magnetic_order": "ferromagnetic"}, "notes_on_the_results": {"notes": ["The plasma frequency is 2.66 eV in the ab plane and 2.71 along c, with a root mean square of 2.68.", "The resistivity times λ is 17.7 × 10⁻¹⁶ Ω m² in the ab plane and 17.1 along c, with a harmonic mean of 17.5.", "The mean plasma frequency is 2.28 eV for the majority spin and 1.40 eV for the minority spin, which add in squares. In these sums the two spins have 0.60 and 0.33 states per eV and atom, with root-mean-square velocities of 2.45 and 2.05 × 10⁵ m/s. With one relaxation time, the current's spin polarisation is 45%, in favour of the majority spin."]}, "run_times": {"this_property": ["r²SCAN single point with band energies, 3 runs (8 atoms, 600 k-points, spin-polarised): from 18 s (bands at 60 k-points) to 42 s (bands at 320 k-points) on 16 vCPUs (AMD EPYC), summing to 92 s.", "BoltzTraP2, band interpolation and Boltzmann transport, 2 runs (8 atoms): 5 s (17 bands, 60 irreducible k-points) and 8 s (16 bands, 144 irreducible k-points) on 4 vCPUs (Intel Xeon).", "Together these used 25 vCPU-minutes."]}}